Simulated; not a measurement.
{"formula": "AgCrSnS4", "space_group": "Imma", "property": "phonon spectrum", "method": {"name": "harmonic phonons by finite displacements in r²SCAN", "program": "The DFT code for the forces and phonopy 4.13 for the interpolation, with our own scripts for the force constants and sums", "known_error": "In our tests of r²SCAN on magnetic insulators, mostly with a U, the highest optical frequency at Γ, without any longitudinal shift, was typically 1% from the measured one and at worst 35% (17 crystals), and the entropy, which lacks the spins' part, up to 22% too low (4)."}, "notes": ["The force constants are from frozen waves at 5 distinct wavevectors, on a superlattice that is at least 14 Å across.", "The LO–TO splitting is from Born charges and ε∞ found by perturbation theory with PBEsol+U, on the crystal as relaxed in PBEsol+U, with a U of 2.8 eV on Cr, so the longitudinal modes and the highest frequency are less sure than the rest.", "The sums over the modes are given whether or not the crystal survives to each temperature, and leave out anharmonicity, thermal expansion and the spins' part.", "An instability between the calculated wavevectors could be missed, as could a weak one to a uniform strain.", "The Debye temperature is that of a Debye spectrum with the same mean frequency, and can lie far from the usual one, which rests on the sound waves.", "The dispersion's lines are in the reciprocal axes of the conventional cell, and run from Γ up to the wave that doubles the primitive cell. A point with * is interpolated, which is least sure for the lowest branches, and can make a real mode imaginary. At ζ = 0 the longitudinal modes have their shift for that direction.", "Wavevectors q are in the reciprocal axes of the conventional cell.", "The values leave out spin–orbit coupling.", "The remaining notes are on the crystal's structure and ground state.", "r²SCAN can choose the wrong magnetic order, or give one to a crystal that really has none."], "caution": "The crystal's structure or ground state is in some doubt; see the notes after the results.", "values": {"has_imaginary_modes": false, "highest_frequency_cm-1": 368, "optical_frequencies_at_gamma_cm-1": [71, 73, 77, 77, 78, 79, 82, 85, 104, 138, 162, 184, 186, 200, 204, 214, 222, 236, 238, 245, 254, 258, 259, 261, 262, 266, 284, 285, 287, 289, 295, 312, 315, 325, 337, 348, 354, 366, 366], "frequencies_at_zone_boundary_cm-1": {"q = (0, 1/2, 1/2)": [42, 48, 57, 63, 77, 80, 85, 90, 97, 104, 115, 115, 140, 163, 164, 183, 190, 220, 224, 234, 243, 244, 250, 252, 254, 262, 269, 270, 274, 278, 283, 284, 284, 294, 308, 315, 327, 328, 339, 356, 364, 366], "q = (1/2, 0, 1/2)": [43, 44, 64, 68, 71, 73, 78, 83, 85, 99, 118, 145, 147, 154, 166, 177, 187, 208, 220, 221, 234, 242, 251, 254, 254, 257, 272, 275, 277, 279, 284, 284, 297, 302, 321, 323, 326, 328, 340, 351, 357, 367], "q = (0, 0, 1)": [52, 52, 65, 66, 77, 82, 83, 87, 103, 115, 115, 122, 160, 160, 166, 171, 179, 221, 225, 227, 237, 250, 250, 253, 260, 262, 269, 271, 272, 275, 285, 285, 289, 294, 316, 316, 327, 330, 347, 348, 349, 358], "q = (1/2, 1/2, 0)": [56, 56, 60, 60, 77, 77, 93, 93, 112, 112, 119, 119, 152, 152, 165, 165, 196, 196, 224, 224, 241, 241, 254, 254, 264, 264, 268, 268, 278, 278, 284, 284, 298, 298, 316, 316, 335, 335, 341, 341, 357, 357]}, "dispersion_cm-1": {"(ζ, 0, 0)": {"ζ = 0": [0, 0, 0, 71, 73, 77, 78, 78, 79, 82, 85, 106, 138, 162, 184, 186, 201, 204, 214, 222, 236, 238, 245, 254, 259, 261, 262, 265, 266, 284, 285, 287, 295, 305, 312, 315, 325, 343, 348, 354, 366, 366], "ζ = 1/2*": [41, 53, 64, 67, 71, 72, 81, 83, 93, 95, 104, 141, 151, 160, 161, 170, 196, 206, 216, 229, 231, 244, 247, 248, 254, 260, 275, 276, 278, 282, 282, 283, 296, 303, 314, 323, 331, 337, 339, 348, 359, 361], "ζ = 1": [52, 52, 65, 66, 77, 82, 83, 87, 103, 115, 115, 122, 160, 160, 166, 171, 179, 221, 225, 227, 237, 250, 250, 253, 260, 262, 269, 271, 272, 275, 285, 285, 289, 294, 316, 316, 327, 330, 347, 348, 349, 358]}, "(0, ζ, 0)": {"ζ = 0": [0, 0, 0, 71, 73, 77, 78, 79, 80, 82, 85, 104, 138, 162, 186, 197, 200, 204, 214, 222, 236, 245, 246, 254, 258, 259, 261, 262, 266, 284, 285, 289, 295, 304, 312, 315, 325, 337, 348, 356, 366, 366], "ζ = 1/2*": [42, 53, 54, 70, 79, 82, 84, 98, 99, 100, 111, 117, 117, 164, 174, 186, 189, 220, 224, 234, 242, 242, 247, 249, 259, 266, 270, 271, 271, 273, 278, 284, 290, 298, 312, 319, 320, 324, 348, 356, 358, 365], "ζ = 1": [52, 52, 65, 66, 77, 82, 83, 87, 103, 115, 115, 122, 160, 160, 166, 171, 179, 221, 225, 227, 237, 250, 250, 253, 260, 262, 269, 271, 272, 275, 285, 285, 289, 294, 316, 316, 327, 330, 347, 348, 349, 358]}, "(0, 0, ζ)": {"ζ = 0": [0, 0, 0, 71, 73, 77, 77, 78, 79, 82, 85, 104, 140, 162, 184, 196, 200, 204, 214, 222, 236, 238, 245, 258, 259, 259, 261, 262, 266, 284, 285, 287, 289, 307, 312, 315, 325, 337, 352, 354, 366, 366], "ζ = 1/2*": [40, 41, 68, 68, 69, 77, 79, 84, 90, 91, 103, 109, 142, 161, 178, 188, 190, 212, 223, 234, 235, 240, 246, 253, 257, 263, 264, 267, 279, 280, 280, 285, 287, 301, 309, 321, 325, 333, 347, 351, 358, 366], "ζ = 1": [52, 52, 65, 66, 77, 82, 83, 87, 103, 115, 115, 122, 160, 160, 166, 171, 179, 221, 225, 227, 237, 250, 250, 253, 260, 262, 269, 271, 272, 275, 285, 285, 289, 294, 316, 316, 327, 330, 347, 348, 349, 358]}}, "density_of_states": {"bin_width_cm-1": 20, "percent_of_modes": [0, 1, 5, 8, 8, 6, 2, 3, 5, 3, 2, 7, 9, 12, 9, 5, 6, 7, 3]}, "mean_frequency_cm-1": 213, "mean_frequency_by_element_cm-1": {"Ag": 85, "Cr": 226, "Sn": 135, "S": 261}, "debye_temperature_of_the_mean_frequency_K": 408, "widest_gap_cm-1": 0, "zero_point_energy_meV_per_atom": 39.6, "vibrational_free_energy_meV_per_atom": {"50 K": 39, "100 K": 36, "200 K": 20, "298 K": -6, "600 K": -126, "1000 K": -344}, "vibrational_entropy_J_per_K_mol_atoms": {"50 K": 3.1, "100 K": 9.2, "200 K": 20.8, "298 K": 29.3, "600 K": 45.8, "1000 K": 58.4}, "isochoric_heat_capacity_J_per_K_mol_atoms": {"50 K": 5.6, "100 K": 12.6, "200 K": 20.1, "298 K": 22.5, "600 K": 24.3, "1000 K": 24.7}, "isochoric_specific_heat_at_298_K_J_per_g_K": 0.388, "mean_on_site_force_constant_N_per_m": {"Ag": 60, "Cr": 176, "Sn": 168, "S": 138}, "rms_displacement_along_one_axis_at_298_K_Å": {"Ag": 0.12, "Cr": 0.081, "Sn": 0.09, "S": 0.088}, "rms_displacement_along_one_axis_at_0_K_Å": {"Ag": 0.046, "Cr": 0.042, "Sn": 0.038, "S": 0.049}, "rms_displacement_by_axis_at_298_K_Å": {"Ag": {"a": 0.131, "b": 0.109, "c": 0.119}, "Cr": {"a": 0.08, "b": 0.082, "c": 0.081}, "Sn": {"a": 0.099, "b": 0.084, "c": 0.087}, "S": {"a": 0.088, "b": 0.088, "c": 0.088}}}, "structure": {"cell": {"a": 7.307, "b": 7.547, "c": 10.439}, "sites": [["Ag", "4e", 0, 0.25, 0.6419], ["Cr", "4c", 0.25, 0.25, 0.25], ["Sn", "4a", 0, 0, 0], ["S", "8h", 0, 0.0354, 0.2434], ["S", "8i", 0.2403, 0.25, 0.0166]], "relaxed_in": "r²SCAN", "starting_structure": "a calculated one from the Materials Project"}, "ground_state": {"method": "r²SCAN", "program": "dft", "energy_above_hull_meV_per_atom": 0, "magnetic_order": "antiferromagnetic"}, "notes_on_the_results": {"notes": ["The optical frequencies at Γ are without the shift of the longitudinal modes, which takes none above the highest.", "The zone's boundary is listed only where a wave doubles the cell. The softest mode there has 44% of its kinetic energy on Ag, 28% on Sn and 20% on S, and moves the atoms mostly along a.", "The spectrum has no gap wider than 6 cm⁻¹.", "The forces are those of its calculated antiferromagnetic order at 0 K.", "The remaining notes are on the crystal's structure and ground state.", "Without a U, the gap in r²SCAN of a compound with moments on an open d shell can be several times too narrow."]}, "run_times": {"this_property": ["r²SCAN single point, 65 runs (spin-polarised): from 31 s (28 atoms, 108 k-points) to 2.3 min (56 atoms, 54 k-points) on 16 vCPUs (AMD EPYC), summing to 1.7 h.", "PBEsol+U single point (28 atoms, 24 k-points, spin-polarised): 23 s on 4 vCPUs (AMD EPYC).", "PBEsol+U single point, 2 runs (28 atoms, spin-polarised): 17 s (96 k-points) and 18 s (72 k-points) on 16 vCPUs (AMD EPYC).", "PBEsol+U relaxation (28 atoms, 36 k-points, spin-polarised, 5 steps): 16 s on 16 vCPUs (AMD EPYC).", "PBEsol+U single point with band energies, 2 runs (28 atoms, 72 k-points, spin-polarised): 15 s (bands at 4 k-points) and 57 s (bands at 72 k-points) on 16 vCPUs (AMD EPYC).", "PBEsol+U DFPT permittivity and Born charges with their ground state (28 atoms, 72 k-points, 245-point k-mesh for the density and further k-points of its own for the field's response, spin-polarised): 8.0 min on 32 vCPUs (Intel Xeon).", "phonopy, phonon spectrum and thermal properties from given force constants (14 atoms): 4 s on 4 vCPUs (AMD EPYC).", "phonopy, phonon density of states from given force constants (14 atoms): 3 s on 4 vCPUs (AMD EPYC).", "phonopy, phonon dispersion from given force constants (14 atoms): 2 s on 4 vCPUs (AMD EPYC).", "Together these used 32 vCPU-hours."]}}